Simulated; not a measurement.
{"material": "amorphous Zn₅₈Ga₂₄Si₁₈ oxide", "nominal_atomic_percent": {"Ga": 10.43, "O": 56.52, "Si": 7.83, "Zn": 25.22}, "how_its_cells_were_made": "The learned potential PET-MAD-S 1.6 cooled 6 melts of about 100 atoms (starting temperature 2800 to 3900 K) at 62 to 85 K/ps, with its pressure corrected to DFT's, to 45% of their starting temperature, and then to 300 K in a few ps. VASP, in r²SCAN+rVV10 without spin, then relaxed each glass's atoms and volume at 0 K. Springs kept the hot anions from pairing. So fast a quench leaves more disorder than a real glass has, and the composition may really crystallise or unmix.", "cell": "Number 1 of 6. One cell's values scatter about the glass's.", "atoms_in_the_cell": {"Ga": 10, "O": 56, "Si": 8, "Zn": 25}, "structure": {"method": "A learned potential's quench, last relaxed in r²SCAN+rVV10 by our DFT code.", "cubic_cell_side_angstrom": 10.716, "positions_angstrom": {"Ga": [[3.9, 2.36, 3.84], [3.36, 7.74, 2.93], [5.4, 3.7, 9.17], [5.58, 8.57, 1.08], [3.59, 3.5, 0.85], [6.21, 6.38, 3.3], [7.84, 10.55, 0.28], [0.41, 8.45, 2.67], [1.54, 7.99, 5.77], [7.53, 4.55, 1.09]], "O": [[3.92, 10.04, 9.24], [6.05, 3.09, 7.59], [9.36, 2.42, 3.64], [1.7, 7.04, 3.17], [9.08, 2.09, 7.5], [2.06, 2.48, 0.39], [6.1, 9.53, 2.77], [1.82, 4.75, 4.84], [8.11, 1.2, 9.84], [7.83, 5.81, 7.78], [0.01, 3.65, 9.73], [5.44, 7.18, 9.96], [5.9, 8.38, 7.15], [8.13, 0.13, 5.1], [4.73, 2.52, 10.45], [5.4, 10.4, 5.14], [1.2, 10.05, 10.02], [3.26, 7.5, 6.0], [6.6, 7.2, 1.69], [10.43, 7.01, 9.16], [4.56, 0.97, 2.86], [6.06, 10.03, 0.03], [5.22, 5.13, 5.97], [7.07, 7.05, 4.75], [7.5, 3.71, 5.62], [3.56, 9.39, 3.79], [1.14, 8.76, 7.44], [8.54, 0.4, 1.95], [4.39, 6.38, 3.55], [9.05, 8.28, 6.29], [8.55, 8.92, 10.65], [0.44, 7.82, 0.89], [9.24, 8.34, 3.0], [4.29, 5.09, 8.69], [2.01, 2.23, 7.43], [8.65, 5.9, 0.42], [2.43, 1.62, 4.67], [7.05, 4.81, 2.85], [9.92, 5.5, 4.41], [10.41, 4.01, 6.5], [3.38, 3.65, 2.67], [3.77, 8.37, 1.26], [0.7, 4.62, 1.33], [9.49, 10.29, 8.26], [2.82, 7.14, 9.54], [10.54, 2.01, 1.24], [7.04, 0.32, 7.58], [8.12, 2.9, 1.34], [3.76, 5.3, 0.53], [2.88, 10.6, 6.56], [1.15, 10.15, 2.25], [0.67, 9.02, 4.59], [0.61, 6.44, 6.45], [6.6, 4.52, 10.24], [5.2, 2.56, 5.17], [0.42, 0.73, 5.9]], "Si": [[4.09, 6.16, 9.89], [0.37, 5.1, 5.52], [9.11, 1.94, 2.1], [5.93, 3.7, 6.08], [0.61, 3.26, 0.44], [1.98, 1.2, 6.22], [4.93, 10.29, 3.59], [8.43, 0.8, 8.32]], "Zn": [[10.26, 8.99, 9.75], [8.52, 7.61, 1.35], [9.46, 1.58, 5.42], [1.44, 6.99, 8.29], [0.35, 2.89, 8.02], [1.87, 5.06, 2.85], [7.26, 6.24, 9.64], [4.72, 0.69, 10.18], [1.82, 10.56, 3.96], [3.53, 5.74, 5.25], [8.03, 9.89, 3.43], [2.24, 10.11, 8.37], [8.99, 7.25, 4.62], [8.5, 4.0, 7.31], [7.46, 9.39, 6.47], [2.17, 8.52, 0.16], [1.22, 0.57, 0.76], [5.37, 8.89, 8.9], [8.48, 4.19, 3.99], [10.35, 9.76, 6.57], [4.27, 9.16, 6.17], [10.6, 6.06, 0.17], [6.48, 1.09, 5.86], [6.41, 6.6, 6.53], [9.4, 6.96, 7.6]]}}, "density": {"method": "The volume that VASP's r²SCAN+rVV10 gave after the learned potential's quench.", "known_error": "It was 4% from the measured density (root mean square) in 45 oxide glasses and dense films.", "g_per_cm3": 4.66}, "thermal_conductivity": {"method": "Calculated by the harmonic theory of Allen and Feldman, in r²SCAN+rVV10 without spin, by our plane-wave PAW DFT code. That relaxed the cell's atoms again at its volume, to 0.003 eV/Å, and found its force constants by perturbation theory, at 500 eV and Γ. They were interpolated to 4×4×4 wavevectors, with the long-ranged forces of the Born charges. A mode's diffusivity sums its couplings to the others by the heat flux, and we gave that sum's delta function a Gaussian's standard deviation of 1.1 meV, which is four spacings of the lower half of the modes. The modes have Bose–Einstein statistics, and the structure is frozen at every temperature. Anharmonicity, the long free paths of sound waves, any electrons' heat and a film's interfaces are left out.", "known_error": "It usually reads low, and it failed its check on films. For about 55 bulk oxide glasses at room temperature, it gave a median 0.8 of the measured value, and 0.65 to 1.1 for eight in ten. About a quarter of those were measured as diffusivities, which we multiplied by our own heat capacities. For 19 oxide and nitride films the median was 0.8 too, but that range was 0.5 to 1.6, and it predicted the changes between one laboratory's films no better than assuming none. In–Zn and In–Ga–Zn oxides read 0.45 to 0.75, and no oxide of Hf or Zr could be checked. Other temperatures are nearly unchecked, and the cold values can be much lower still, as Si₃N₄'s was at 100 K.", "at_300_k_w_per_m_k": 0.702, "along_x_y_and_z_at_300_k_w_per_m_k": [0.67, 0.719, 0.719], "by_temperature_w_per_m_k": {"100 K": 0.441, "150 K": 0.553, "200 K": 0.623, "250 K": 0.669, "300 K": 0.702, "400 K": 0.744, "500 K": 0.768, "600 K": 0.782}}, "dielectric_response": {"method": "Perturbation theory in r²SCAN+rVV10 by our DFT code, on a shifted 2×2×2 mesh, with the ions' part from the harmonic modes at Γ. One soft mode can dominate that part in a cell.", "known_error": "These weren't themselves checked against measurements. In 356 oxide cells both constants were a median 2% above those of a method in VASP, whose static constant erred by about 25% against measured oxides. That one was 1.6 to 1.8 times too high for five of nine films with much La or Zr, and only 0.4 to 0.6 of the four highest measured constants, those of Nb₂O₅, SrTa₂O₆, LaLuO₃ and a bismuth borate.", "electronic_dielectric_constant": 3.35, "static_dielectric_constant": 10.4, "mean_born_charges_e": {"Ga": 2.82, "O": -1.89, "Si": 3.14, "Zn": 2.09}}, "run_times": ["r²SCAN+rVV10 relaxation, perturbation theory with a field and Allen–Feldman sums in our DFT code (99 atoms): 554 s on 16 vCPUs (AMD EPYC)."]}